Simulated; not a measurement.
{"step": "CH* → C* + H*", "face": "Rh(211)", "about": "Part of a network of reactions for the thermal atomic layer deposition of Rh on itself. The slab was cut from the crystal at rev-vdW-DF2's lattice (a = 3.811 Å), and is 8.4 Å thick, with its lowest 50% of atoms held. It has (111) terraces three atoms wide, between (100) steps. In rev-vdW-DF2's tests of this slab with Cl, CO and an adatom, a finer k-mesh than the energies' moved an energy of adsorption by up to 0.02 eV (1.3%), a wider cell (where the site was the same) by 0.006 eV (0.4%), and more held layers by 0.03 eV (1.7%), where the percentages are of those energies' mean size. The clean slab has no moment in rev-vdW-DF2, but r²SCAN+rVV10 has a magnetic state that is 2 meV an atom lower, which isn't used.", "method": "Plane-wave PAW DFT in our DFT code. rev-vdW-DF2 made the structures and vibrations, from starts that learned potentials proposed, and r²SCAN+rVV10, optB88-vdW and RPBE are single points on those structures. optB88-vdW is close kin to rev-vdW-DF2, so their agreement shows little, and RPBE has no dispersion, so it binds large fragments too weakly. A star marks what is adsorbed. Each fragment is alone in its cell on a clean face, where a film that grows is crowded and rough. Energies are electronic, with no zero-point energy unless they say so. The slab is Rh72, with its lowest 36 atoms held, in a cell of 1.07 nm² by 22.5 Å, with a dipole correction. Its k-mesh is 2×2 shifted for structures and 3×3 for energies, which are extrapolated from a Gaussian smearing of 0.2 eV. Each energy had a search for lower electronic states. rev-vdW-DF2's also tested for a magnet, and the other methods have spin only where it found one. Wavenumbers are with the slab held still, so by the reduced mass the stretch of a bond to one of its atoms is too low, by up to about half where that atom is much the lighter. Reactants and products are each at their lowest found, and apart, from runs that aren't among those timed here. Atoms count as bonded within 1.22 times the sum of their covalent radii plus 0.1 Å, and hollows of different stacking aren't told apart.", "search": "The learned potential PET-MAD began 18 scans and 40 guesses with the bonds half made, and refined the lowest, which it also tried at 24 other places. Another learned potential climbed from 32 copies of the lowest tops. DFT tried 3 of the lowest paths, and a lower one may exist. Moves between sites and conformers are taken to be faster than the step. One calculator jumped between all these structures, which is the likely cause of any warning on its trajectory's energy.", "known_errors": ["Against 15 barriers of small molecules on Ru, Rh, Ir and NiAl, derived from measurements (three are those of functionals that match molecular beams, one of them RPBE), the mean absolute error was 0.41 eV (46% of the mean size) in rev-vdW-DF2, 0.50 (55%) in r²SCAN+rVV10, 0.35 (39%) in optB88-vdW and 0.16 (18%) in RPBE. On average rev-vdW-DF2 put the 7 from the gas 0.56 eV (77%) too low, the 5 splittings on the surface 0.29 eV (31%) too low and the 3 recombinations 0.28 eV (22%) too high. In rev-vdW-DF2, 29 differences between them of over 0.2 eV (0.87 on average) were 58% off, and 86% had the right sign. So rev-vdW-DF2 missed our pass mark (0.2 eV and 25%, with differences under 50% off and 85% right in sign). RPBE met it. Trends between faces are barely tested. No measured case had a halogen, a precursor or a large ligand, or was on Mo or a silicide.", "A random 162 steps were searched again on PET-MAD alone, about three times as hard and from another seed. In rev-vdW-DF2 its top was over 0.1 eV lower (about 14% of a typical barrier) in 24, and that much higher in 11. Only 10 of the lower ones were converged saddles that lead to the products, and those were at most 0.5 eV lower.", "As a test of the program alone, VASP made r²SCAN+rVV10 single points on the same structures for 1099 steps of smaller fragments without spin. Its barriers differed from our DFT code's by a mean 0.004 eV (0.6% of their mean size), and by at most 0.03."], "outcome": "The top is a saddle that was converged on DFT's forces, with a negative curvature along its mode. DFT relaxations from its two sides gave the structures before and after it. Those could stop at 0.05 eV/Å, so either may be a shelf and no true minimum.", "top_above_the_reactants_eV": {"rev-vdW-DF2": 0.72, "r²SCAN+rVV10": 0.72, "optB88-vdW": 0.81, "RPBE": 0.77, "range": "0.09 eV, 12% of their mean size (0.09 eV without RPBE)"}, "reaction_energy_eV": {"rev-vdW-DF2": -0.16, "r²SCAN+rVV10": -0.24, "optB88-vdW": -0.09, "RPBE": -0.11, "range": "0.15 eV, 100% of their mean size (0.15 eV without RPBE)", "signs": "agree"}, "rates": {"about": "By transition-state theory, at kT/h over the highest in free energy of the top and the two sides, with no tunnelling, diffusion or count of equivalent paths. Where two fragments meet, a constant is per site, and is to be multiplied by both coverages. The adsorbate's atoms vibrate harmonically on a rigid slab, with imaginary modes and those under 50 cm⁻¹ raised to that, which understates the entropy of what is loosely bound.", "°C": [200, 300, 400], "forward": {"rev-vdW-DF2_zero_point_change_to_the_top_eV": -0.14, "rev-vdW-DF2_prefactor_over_the_top_at_300_°C_per_s": "9.5e+12", "log10_rate_constant_per_s": {"rev-vdW-DF2": [6.8, 7.9, 8.7], "r²SCAN+rVV10": [6.8, 7.9, 8.7], "optB88-vdW": [5.8, 7.1, 8.0], "RPBE": [6.2, 7.5, 8.3], "range": [1.0, 0.8, 0.7], "range_without_RPBE": [1.0, 0.8, 0.7]}}, "backward": {"rev-vdW-DF2_zero_point_change_to_the_top_eV": -0.05, "rev-vdW-DF2_prefactor_over_the_top_at_300_°C_per_s": "7.6e+12", "log10_rate_constant_per_s": {"rev-vdW-DF2": [4.0, 5.6, 6.7], "r²SCAN+rVV10": [3.1, 4.9, 6.1], "optB88-vdW": [3.7, 5.4, 6.5], "RPBE": [3.9, 5.5, 6.7], "range": [0.9, 0.7, 0.6], "range_without_RPBE": [0.9, 0.7, 0.6]}}}, "in_rev-vdW-DF2": {"apart": {"CH*": "C to 4 Rh", "C*": "C to 5 Rh", "H*": "H to 2 Rh"}, "along_the_path": {"before": {"eV_against_the_top_on_the_structures_mesh": -0.72, "parting_C1–H2_Å": 1.11, "bonded": "C to 4 Rh"}, "top": {"eV_against_the_top_on_the_structures_mesh": 0.0, "parting_C1–H2_Å": 1.37, "bonded": "C to 5 Rh; H to 2 Rh"}, "after": {"eV_against_the_top_on_the_structures_mesh": -0.84, "parting_C1–H2_Å": 2.59, "bonded": "C to 5 Rh; H to 3 Rh"}}, "at_the_top": {"bonds_to_the_slab_Å": {"C1–Rh(s)": [2.0, 2.0, 2.0, 2.0, 2.17], "H2–Rh(s)": [1.89, 1.89]}, "own_bonds_Å": {"C1–H2": 1.37}, "bader_charge_e": -0.49, "bader_charges_e": {"C1": -0.51, "H2": 0.02}, "work_function_eV": {"clean": 5.15, "with_it": 5.2}, "d_band_centre_of_the_bonded_atoms_when_clean_eV": -1.84, "largest_move_of_a_slab_atom_Å": 0.18, "wavenumbers_cm-1": "504i 329 524 541 557 1314", "structure_Å": "C1 0.00 0.00 -0.41; H2 -0.20 -0.25 0.92; Rh(s) -0.74 -0.91 -2.23; Rh(s) 1.77 -0.03 -1.35; Rh(s) -0.38 1.72 -1.35; Rh(s) -1.92 -0.07 0.14; Rh(s) 0.32 -1.89 0.14"}}, "run_times": ["a search for a fragment's poses with the learned potential PET-MAD (74 atoms): 118 s on 16 vCPUs (Intel Xeon).", "a search for a step's saddles with the learned potential PET-MAD (74 atoms): 1,260 s on 16 vCPUs (Intel Xeon).", "rev-vdW-DF2 search for a saddle and its ends in our DFT code, with the learned potential PET-MAD choosing the steps (74 atoms): 637 s on 16 vCPUs (AMD EPYC).", "rev-vdW-DF2 relaxation of a slab in our DFT code (72 atoms): 34 s on 16 vCPUs (AMD EPYC).", "rev-vdW-DF2 single point on a slab in our DFT code, with a search for lower electronic states, 3 runs (72 to 74 atoms): 15 to 937 s each on 16 vCPUs (AMD EPYC, Intel Xeon).", "r²SCAN+rVV10 single point on a slab in our DFT code, with a search for lower electronic states, 2 runs (72 to 74 atoms): 139 to 141 s each on 16 vCPUs (AMD EPYC).", "optB88-vdW single point on a slab in our DFT code, with a search for lower electronic states, 2 runs (72 to 74 atoms): 33 to 42 s each on 16 vCPUs (AMD EPYC).", "RPBE single point on a slab in our DFT code, with a search for lower electronic states, 2 runs (72 to 74 atoms): 38 to 43 s each on 16 vCPUs (AMD EPYC).", "searches for saddles and their ends with a learned potential, and not DFT (74 atoms): 19 s on one shared H100.", "rev-vdW-DF2 force constants of an adsorbate by finite differences in our DFT code (74 atoms): 162 s on 16 vCPUs (AMD EPYC)."]}